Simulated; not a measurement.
{"material": "amorphous Zr₀.₆Ta₀.₄O₂.₂ on Si", "family": "amorphous insulators on silicon, germanium and other cubic channels", "design": {"channel": "Si", "host": "Zr", "guest": "Ta", "share": 0.4, "nitrogen": 0}, "what": "one periodic stack of amorphous Zr₀.₆Ta₀.₄O₂.₂ and Si(001), with two interfaces", "formula": "Ta14Zr21O93Si88", "method": "A stack is periodic, with two abrupt interfaces on Si(001), and has no native oxide, interlayer, hydrogen or fixed charge. The insulator has just enough extra anions to take the electrons of the faces' cut bonds. The insulator was melted and quenched between the faces by the learned potential PET-MAD, with every mass set to 25 u, under restraints that keep the channel whole, its back bonds free of anions, the anions apart and the film unpolarised. Then r²SCAN relaxed it for up to about eight steps at one k-point, with the channel's inner planes held, and lined up the two sides by the potentials at their atoms. The insulator's edges are medians over 6 cells of the glass alone, which PET-MAD quenched and r²SCAN relaxed. They are from PBE0 with 1/ε∞ of exact exchange, in one snapshot of PET-MAD's zero-point and 300 K vibrations. The channel's edges are HSE06's at r²SCAN's lattice, with the valence edge raised as spin–orbit coupling raises r²SCAN's. The code is our DFT code, but for the channel's lattice and spin–orbit shift and the glass's ε∞, which are VASP's.", "check_against_measurements": {"summary": "This method failed its check, against internal photoemission from one group on 12 channels and photoemission from seven groups on silicon. Between channels, a change in the insulator's conduction edge over the channel's valence edge was 0.68 eV off (root mean square), where 0.5 was allowed and predicting no change gives 0.70. A change of insulator was 0.69 eV off for electrons, against 0.64, and 0.87 for holes, against 0.92. Without silica, both were about twice as far off as predicting no change. Against internal photoemission, the conduction edges of insulators other than silica lay 0.5 eV too low on silicon, on average, and 0.5 eV too high on germanium. Barriers for holes were 0.7 eV too high on average, and Al₂O₃'s and HfO₂'s on silicon 0.9 to 2.3 eV too high. Nine of the alloy channels weren't compared, SiGe among them. The channel's gap, which the barrier for electrons subtracts, is unchecked, as are the density, the permittivity and the bonds.", "properties": {}}, "caveats": ["The potential feels no long-range field, and it sets where the ions near the interface end up, and so the interface's dipole. Melting eight pairs again in r²SCAN moved their mean barriers by up to 0.7 eV, and the standard errors leave that out.", "A stack has a gap if r²SCAN gives it over 0.3 eV at its one k-point. The others are averaged in, and the mean is unsound if they are the majority.", "By our own rule, a cell is partly crystallised if its cations' strongest Bragg peak is over half a perfect crystal's. Glassy ones have 0.15 to 0.4 of it, and some lie between.", "The hybrid's gaps of these glasses can miss those of real films by about 2 eV either way. Silica's is 9.9 eV against a measured 8.9 (Afanas'ev and Stesmans, 2000)."], "why_null": "On silicon, melts by this potential put the conduction edges of Al₂O₃, AlN and ZrO₂ 0.9 to 1.7 eV below those from internal photoemission, so such melts' barriers are left null where the cations are mostly Al or mostly Zr.", "against_photoemission": "This very pair wasn't compared. In the check's ZrO₂ on Si, the insulator's conduction edge over the channel's valence edge is 0.57 eV below the median of 3 series of measurements (whose values span 1.0 eV), and the barrier for holes is 0.30 eV above the median of 3 series of measurements (whose values span 0.6 eV). This design may miss by another amount.", "this_stack": {"electron_barrier_ev": null, "hole_barrier_ev": null, "r2scan_gap_at_one_k_point_ev": 0.557}, "mean_of_all_stacks": {"electron_barrier_ev": null, "hole_barrier_ev": null, "percent_with_a_gap": 90.0}, "partly_crystallised": false, "strongest_bragg_peak_of_the_cations": 0.185, "mean_atom_of_the_channel_faces": {"bonds_to_insulator_anions": 1.938, "bonds_to_insulator_cations": 0.0, "bonds_along_the_face": 0.0, "share_with_under_four_bonds": 0.062}, "largest_force_left_ev_angstrom": 0.138, "quench_ps": 13.8, "structure_from_learned_potential": {"lattice_angstrom": [[10.88, 0.0, 0.0], [0.0, 10.88, 0.0], [0.0, 0.0, 31.332]], "sites_fractional": [["Si", 0.9735, 0.9754, 0.4351], ["Si", 0.2728, 0.2782, 0.4427], ["Si", 0.9671, 0.4829, 0.4358], ["Si", 0.2732, 0.7712, 0.4339], ["Si", 0.469, 0.986, 0.4379], ["Si", 0.7726, 0.2674, 0.4324], ["Si", 0.476, 0.4937, 0.4397], ["Si", 0.7736, 0.7613, 0.4274], ["Si", 0.1245, 0.3772, 0.3964], ["Si", 0.3701, 0.1329, 0.3947], ["Si", 0.1253, 0.8762, 0.3926], ["Si", 0.3773, 0.628, 0.3908], ["Si", 0.6222, 0.3815, 0.395], ["Si", 0.8801, 0.1262, 0.3899], ["Si", 0.6209, 0.8799, 0.3931], ["Si", 0.8798, 0.6222, 0.3859], ["Si", 0.0071, 0.2522, 0.3485], ["Si", 0.2493, 0.0041, 0.3492], ["Si", 0.0062, 0.7515, 0.3465], ["Si", 0.2473, 0.5007, 0.3493], ["Si", 0.5014, 0.2519, 0.3499], ["Si", 0.7481, 0.0024, 0.3482], ["Si", 0.5022, 0.7522, 0.3477], ["Si", 0.7455, 0.4985, 0.3472], ["Si", 0.125, 0.125, 0.3038], ["Si", 0.375, 0.375, 0.3038], ["Si", 0.125, 0.625, 0.3038], ["Si", 0.375, 0.875, 0.3038], ["Si", 0.625, 0.125, 0.3038], ["Si", 0.875, 0.375, 0.3038], ["Si", 0.625, 0.625, 0.3038], ["Si", 0.875, 0.875, 0.3038], ["Si", 0.0, 0.0, 0.2604], ["Si", 0.25, 0.25, 0.2604], ["Si", 0.0, 0.5, 0.2604], ["Si", 0.25, 0.75, 0.2604], ["Si", 0.5, 0.0, 0.2604], ["Si", 0.75, 0.25, 0.2604], ["Si", 0.5, 0.5, 0.2604], ["Si", 0.75, 0.75, 0.2604], ["Si", 0.125, 0.375, 0.217], ["Si", 0.375, 0.125, 0.217], ["Si", 0.125, 0.875, 0.217], ["Si", 0.375, 0.625, 0.217], ["Si", 0.625, 0.375, 0.217], ["Si", 0.875, 0.125, 0.217], ["Si", 0.625, 0.875, 0.217], ["Si", 0.875, 0.625, 0.217], ["Si", 0.0, 0.25, 0.1736], ["Si", 0.25, 0.0, 0.1736], ["Si", 0.0, 0.75, 0.1736], ["Si", 0.25, 0.5, 0.1736], ["Si", 0.5, 0.25, 0.1736], ["Si", 0.75, 0.0, 0.1736], ["Si", 0.5, 0.75, 0.1736], ["Si", 0.75, 0.5, 0.1736], ["Si", 0.125, 0.125, 0.1302], ["Si", 0.375, 0.375, 0.1302], ["Si", 0.125, 0.625, 0.1302], ["Si", 0.375, 0.875, 0.1302], ["Si", 0.625, 0.125, 0.1302], ["Si", 0.875, 0.375, 0.1302], ["Si", 0.625, 0.625, 0.1302], ["Si", 0.875, 0.875, 0.1302], ["Si", 0.0037, 0.9944, 0.0865], ["Si", 0.2557, 0.247, 0.0863], ["Si", 0.9981, 0.499, 0.0853], ["Si", 0.2525, 0.7514, 0.0885], ["Si", 0.5004, 0.9979, 0.0855], ["Si", 0.7544, 0.2477, 0.087], ["Si", 0.5004, 0.498, 0.0883], ["Si", 0.7568, 0.7459, 0.0851], ["Si", 0.1332, 0.3781, 0.0437], ["Si", 0.3802, 0.1268, 0.0406], ["Si", 0.1316, 0.8704, 0.0434], ["Si", 0.3791, 0.6287, 0.047], ["Si", 0.6266, 0.3739, 0.0464], ["Si", 0.8733, 0.1149, 0.0429], ["Si", 0.6292, 0.8707, 0.043], ["Si", 0.88, 0.6216, 0.0379], ["Si", 0.0367, 0.2136, 0.0114], ["Si", 0.2388, 0.0119, 0.0004], ["Si", 0.0344, 0.7282, 0.9972], ["Si", 0.2435, 0.5249, 0.0031], ["Si", 0.5314, 0.2344, 0.0002], ["Si", 0.7294, 0.0118, 0.9977], ["Si", 0.5261, 0.7211, 0.002], ["Si", 0.7262, 0.5083, 0.9997], ["Zr", 0.3787, 0.231, 0.7987], ["O", 0.1661, 0.0614, 0.644], ["O", 0.2064, 0.4193, 0.6606], ["Zr", 0.4406, 0.5444, 0.7597], ["O", 0.8138, 0.0229, 0.756], ["O", 0.6149, 0.0797, 0.5641], ["O", 0.8922, 0.0847, 0.6632], ["O", 0.4183, 0.1939, 0.6562], ["O", 0.3295, 0.6472, 0.8093], ["O", 0.6308, 0.3539, 0.5644], ["O", 0.6264, 0.6162, 0.9889], ["O", 0.718, 0.618, 0.6433], ["Zr", 0.0311, 0.8614, 0.8943], ["Zr", 0.1916, 0.3603, 0.7269], ["Zr", 0.3919, 0.4607, 0.6427], ["Zr", 0.1917, 0.0137, 0.7675], ["O", 0.3299, 0.4709, 0.9674], ["O", 0.8414, 0.4107, 0.6131], ["O", 0.0024, 0.7853, 0.5318], ["Ta", 0.8618, 0.9247, 0.8057], ["Ta", 0.7211, 0.6166, 0.775], ["O", 0.1234, 0.109, 0.9909], ["O", 0.5229, 0.1181, 0.8175], ["O", 0.3487, 0.9687, 0.695], ["O", 0.0674, 0.482, 0.822], ["O", 0.1048, 0.7179, 0.863], ["O", 0.377, 0.3847, 0.4516], ["O", 0.5693, 0.6405, 0.8083], ["O", 0.1975, 0.9664, 0.5394], ["O", 0.5446, 0.2781, 0.7635], ["O", 0.7508, 0.7058, 0.7249], ["O", 0.9975, 0.9447, 0.6036], ["O", 0.1321, 0.8094, 0.6802], ["Ta", 0.6554, 0.1309, 0.7786], ["O", 0.7317, 0.0356, 0.8283], ["O", 0.0106, 0.0155, 0.4835], ["O", 0.0312, 0.5767, 0.6419], ["O", 0.8404, 0.5024, 0.7886], ["O", 0.8666, 0.8713, 0.4442], ["Zr", 0.6997, 0.0386, 0.5101], ["O", 0.2352, 0.2297, 0.4901], ["O", 0.7379, 0.2361, 0.7163], ["O", 0.813, 0.2399, 0.7914], ["O", 0.5659, 0.8513, 0.8748], ["O", 0.5125, 0.0379, 0.9193], ["O", 0.2246, 0.6938, 0.5723], ["O", 0.6151, 0.51, 0.7438], ["Zr", 0.3828, 0.7233, 0.5947], ["O", 0.2352, 0.1044, 0.8191], ["Zr", 0.2308, 0.3019, 0.5509], ["Ta", 0.9298, 0.3593, 0.8161], ["O", 0.7284, 0.8822, 0.6191], ["Ta", 0.0223, 0.9474, 0.5414], ["O", 0.0088, 0.5517, 0.4786], ["O", 0.7229, 0.1821, 0.471], ["O", 0.7103, 0.1865, 0.9016], ["O", 0.5756, 0.8818, 0.7799], ["O", 0.6488, 0.158, 0.6399], ["Zr", 0.4581, 0.7969, 0.8219], ["O", 0.1586, 0.5574, 0.7282], ["O", 0.5467, 0.4119, 0.8837], ["O", 0.3827, 0.9109, 0.6072], ["O", 0.2669, 0.1885, 0.7434], ["Zr", 0.6845, 0.0035, 0.892], ["O", 0.054, 0.0387, 0.7206], ["O", 0.4082, 0.4188, 0.7062], ["Ta", 0.3307, 0.0471, 0.6423], ["O", 0.8119, 0.7649, 0.801], ["O", 0.3328, 0.2811, 0.8572], ["Zr", 0.6174, 0.6904, 0.5133], ["O", 0.8974, 0.8362, 0.6769], ["Ta", 0.155, 0.6383, 0.6761], ["Zr", 0.3814, 0.9706, 0.5378], ["O", 0.3659, 0.881, 0.4529], ["O", 0.0008, 0.7949, 0.9527], ["O", 0.0913, 0.2719, 0.5892], ["O", 0.3092, 0.4082, 0.7799], ["O", 0.2963, 0.9506, 0.9577], ["O", 0.4965, 0.5782, 0.6013], ["O", 0.4592, 0.7965, 0.5398], ["Zr", 0.372, 0.3697, 0.9151], ["O", 0.3676, 0.1245, 0.5759], ["O", 0.3321, 0.849, 0.87], ["O", 0.3187, 0.6398, 0.6536], ["O", 0.5606, 0.0683, 0.7286], ["O", 0.8111, 0.3988, 0.8641], ["O", 0.4977, 0.0367, 0.4875], ["Zr", 0.0205, 0.386, 0.6324], ["O", 0.4352, 0.7147, 0.7349], ["O", 0.573, 0.385, 0.6443], ["O", 0.2259, 0.7061, 0.477], ["O", 0.7155, 0.5987, 0.556], ["Ta", 0.4231, 0.8944, 0.9178], ["O", 0.179, 0.4664, 0.539], ["Zr", 0.1222, 0.6335, 0.5205], ["O", 0.8698, 0.3731, 0.449], ["Ta", 0.6891, 0.4847, 0.5999], ["O", 0.0343, 0.9416, 0.801], ["O", 0.0154, 0.2606, 0.8571], ["O", 0.7594, 0.963, 0.9505], ["Ta", 0.4805, 0.887, 0.7295], ["O", 0.1363, 0.6204, 0.987], ["O", 0.5125, 0.295, 0.9539], ["Ta", 0.6939, 0.3551, 0.904], ["Zr", 0.9109, 0.1844, 0.7275], ["O", 0.1137, 0.0158, 0.8972], ["O", 0.0328, 0.2957, 0.7663], ["O", 0.3729, 0.354, 0.5897], ["Ta", 0.0205, 0.9544, 0.6653], ["O", 0.5791, 0.8396, 0.6821], ["O", 0.0145, 0.3037, 0.6882], ["O", 0.5077, 0.5658, 0.4833], ["O", 0.725, 0.6668, 0.4629], ["Ta", 0.1922, 0.5854, 0.8411], ["Zr", 0.5664, 0.2588, 0.6971], ["Zr", 0.5304, 0.2303, 0.5947], ["O", 0.868, 0.9098, 0.8706], ["Ta", 0.7352, 0.7689, 0.6681], ["O", 0.8564, 0.0419, 0.5489], ["Zr", 0.7764, 0.0486, 0.6111], ["Zr", 0.169, 0.1812, 0.8768], ["O", 0.235, 0.2537, 0.9295], ["O", 0.6801, 0.8643, 0.5069], ["O", 0.3396, 0.9043, 0.7758], ["O", 0.6357, 0.1276, 0.9959], ["O", 0.4736, 0.7706, 0.9565], ["O", 0.7554, 0.4335, 0.9556], ["O", 0.2677, 0.513, 0.8856]]}, "structure_after_r2scan": {"lattice_angstrom": [[10.88, 0.0, 0.0], [0.0, 10.88, 0.0], [0.0, 0.0, 31.332]], "sites_fractional": [["Si", 0.9704, 0.9751, 0.4331], ["Si", 0.2715, 0.276, 0.4401], ["Si", 0.9634, 0.4806, 0.4337], ["Si", 0.2695, 0.7702, 0.4319], ["Si", 0.4654, 0.9843, 0.4363], ["Si", 0.7694, 0.266, 0.4303], ["Si", 0.4729, 0.492, 0.4364], ["Si", 0.7708, 0.7604, 0.4256], ["Si", 0.1223, 0.3763, 0.3959], ["Si", 0.3692, 0.1315, 0.3934], ["Si", 0.1224, 0.8757, 0.3918], ["Si", 0.3742, 0.6279, 0.3894], ["Si", 0.6201, 0.3809, 0.3939], ["Si", 0.8782, 0.1257, 0.3888], ["Si", 0.6179, 0.8789, 0.393], ["Si", 0.8779, 0.6215, 0.3849], ["Si", 0.0059, 0.2515, 0.3477], ["Si", 0.2483, 0.0027, 0.3484], ["Si", 0.0046, 0.7504, 0.3457], ["Si", 0.2456, 0.499, 0.3485], ["Si", 0.5008, 0.2512, 0.3488], ["Si", 0.7467, 0.0006, 0.3477], ["Si", 0.501, 0.7516, 0.347], ["Si", 0.7441, 0.4974, 0.3464], ["Si", 0.125, 0.125, 0.3038], ["Si", 0.375, 0.375, 0.3038], ["Si", 0.125, 0.625, 0.3038], ["Si", 0.375, 0.875, 0.3038], ["Si", 0.625, 0.125, 0.3038], ["Si", 0.875, 0.375, 0.3038], ["Si", 0.625, 0.625, 0.3038], ["Si", 0.875, 0.875, 0.3038], ["Si", 0.0, 0.0, 0.2604], ["Si", 0.25, 0.25, 0.2604], ["Si", 0.0, 0.5, 0.2604], ["Si", 0.25, 0.75, 0.2604], ["Si", 0.5, 0.0, 0.2604], ["Si", 0.75, 0.25, 0.2604], ["Si", 0.5, 0.5, 0.2604], ["Si", 0.75, 0.75, 0.2604], ["Si", 0.125, 0.375, 0.217], ["Si", 0.375, 0.125, 0.217], ["Si", 0.125, 0.875, 0.217], ["Si", 0.375, 0.625, 0.217], ["Si", 0.625, 0.375, 0.217], ["Si", 0.875, 0.125, 0.217], ["Si", 0.625, 0.875, 0.217], ["Si", 0.875, 0.625, 0.217], ["Si", 0.0, 0.25, 0.1736], ["Si", 0.25, 0.0, 0.1736], ["Si", 0.0, 0.75, 0.1736], ["Si", 0.25, 0.5, 0.1736], ["Si", 0.5, 0.25, 0.1736], ["Si", 0.75, 0.0, 0.1736], ["Si", 0.5, 0.75, 0.1736], ["Si", 0.75, 0.5, 0.1736], ["Si", 0.125, 0.125, 0.1302], ["Si", 0.375, 0.375, 0.1302], ["Si", 0.125, 0.625, 0.1302], ["Si", 0.375, 0.875, 0.1302], ["Si", 0.625, 0.125, 0.1302], ["Si", 0.875, 0.375, 0.1302], ["Si", 0.625, 0.625, 0.1302], ["Si", 0.875, 0.875, 0.1302], ["Si", 0.003, 0.9954, 0.0866], ["Si", 0.2551, 0.2468, 0.086], ["Si", 0.9974, 0.4995, 0.0853], ["Si", 0.252, 0.7517, 0.0884], ["Si", 0.4995, 0.9985, 0.0853], ["Si", 0.7522, 0.249, 0.087], ["Si", 0.4996, 0.4986, 0.0881], ["Si", 0.7551, 0.7464, 0.0847], ["Si", 0.1336, 0.3805, 0.0433], ["Si", 0.3783, 0.1261, 0.0397], ["Si", 0.1285, 0.8698, 0.0435], ["Si", 0.3773, 0.6285, 0.0465], ["Si", 0.6235, 0.3737, 0.0455], ["Si", 0.8691, 0.1147, 0.0429], ["Si", 0.6256, 0.8703, 0.0422], ["Si", 0.877, 0.6208, 0.0374], ["Si", 0.0376, 0.2107, 0.0143], ["Si", 0.2341, 0.0112, 0.0005], ["Si", 0.0309, 0.7282, 0.9978], ["Si", 0.2415, 0.5282, 0.002], ["Si", 0.5285, 0.2343, 0.9992], ["Si", 0.7254, 0.0122, 0.9976], ["Si", 0.5229, 0.7202, 0.0012], ["Si", 0.7223, 0.5085, 0.9991], ["Zr", 0.3668, 0.2319, 0.7981], ["O", 0.1595, 0.0601, 0.6422], ["O", 0.1952, 0.4172, 0.6581], ["Zr", 0.4222, 0.5493, 0.758], ["O", 0.8011, 0.022, 0.7559], ["O", 0.614, 0.0802, 0.5626], ["O", 0.8843, 0.0796, 0.6616], ["O", 0.4098, 0.1928, 0.6537], ["O", 0.3118, 0.6526, 0.8067], ["O", 0.6205, 0.3509, 0.5629], ["O", 0.623, 0.6163, 0.9869], ["O", 0.7083, 0.6167, 0.6409], ["Zr", 0.0227, 0.8594, 0.8948], ["Zr", 0.1836, 0.3591, 0.7245], ["Zr", 0.382, 0.4529, 0.641], ["Zr", 0.1768, 0.0136, 0.7678], ["O", 0.3257, 0.4794, 0.9643], ["O", 0.8304, 0.4076, 0.612], ["O", 0.9951, 0.7834, 0.5295], ["Ta", 0.8495, 0.9204, 0.8055], ["Ta", 0.706, 0.6128, 0.7732], ["O", 0.1195, 0.1091, 0.9901], ["O", 0.5059, 0.1122, 0.817], ["O", 0.3497, 0.9665, 0.6899], ["O", 0.0496, 0.4814, 0.8202], ["O", 0.0928, 0.7155, 0.8622], ["O", 0.3749, 0.383, 0.449], ["O", 0.5517, 0.6437, 0.8056], ["O", 0.1919, 0.9604, 0.5372], ["O", 0.5369, 0.2724, 0.7626], ["O", 0.7474, 0.6922, 0.7226], ["O", 0.992, 0.9418, 0.602], ["O", 0.1259, 0.8053, 0.6765], ["Ta", 0.6418, 0.1246, 0.7798], ["O", 0.7199, 0.0304, 0.8286], ["O", 0.007, 0.0145, 0.4819], ["O", 0.0221, 0.5729, 0.6391], ["O", 0.8226, 0.4969, 0.7868], ["O", 0.8634, 0.8711, 0.4421], ["Zr", 0.6942, 0.0375, 0.5078], ["O", 0.2355, 0.2249, 0.4876], ["O", 0.7374, 0.249, 0.7098], ["O", 0.7929, 0.2374, 0.79], ["O", 0.554, 0.8524, 0.8731], ["O", 0.5047, 0.0342, 0.9199], ["O", 0.217, 0.6874, 0.5709], ["O", 0.5949, 0.5098, 0.742], ["Zr", 0.3761, 0.7167, 0.5924], ["O", 0.2207, 0.1083, 0.8184], ["Zr", 0.2233, 0.3004, 0.5476], ["Ta", 0.9146, 0.3559, 0.8152], ["O", 0.7213, 0.8767, 0.6173], ["Ta", 0.0161, 0.9444, 0.5394], ["O", 0.0016, 0.5519, 0.4766], ["O", 0.7183, 0.18, 0.4687], ["O", 0.6985, 0.1845, 0.8997], ["O", 0.5629, 0.8855, 0.7789], ["O", 0.6397, 0.1508, 0.6387], ["Zr", 0.4442, 0.8003, 0.821], ["O", 0.1511, 0.5564, 0.7261], ["O", 0.5377, 0.4129, 0.882], ["O", 0.3729, 0.9045, 0.6039], ["O", 0.2554, 0.1891, 0.7428], ["Zr", 0.6758, 0.0016, 0.893], ["O", 0.0463, 0.0355, 0.7189], ["O", 0.3872, 0.4172, 0.7057], ["Ta", 0.324, 0.0464, 0.6378], ["O", 0.7963, 0.762, 0.799], ["O", 0.3248, 0.2786, 0.8568], ["Zr", 0.6138, 0.6872, 0.5104], ["O", 0.8923, 0.8327, 0.676], ["Ta", 0.1469, 0.6331, 0.6731], ["Zr", 0.3749, 0.962, 0.5348], ["O", 0.3612, 0.8804, 0.4518], ["O", 0.9952, 0.7951, 0.9531], ["O", 0.0809, 0.2755, 0.5859], ["O", 0.2958, 0.4094, 0.7799], ["O", 0.2864, 0.9504, 0.9566], ["O", 0.4888, 0.5699, 0.6], ["O", 0.4522, 0.7886, 0.5373], ["Zr", 0.3643, 0.3715, 0.9142], ["O", 0.3641, 0.1167, 0.5738], ["O", 0.3207, 0.8494, 0.8693], ["O", 0.3105, 0.6329, 0.6509], ["O", 0.5578, 0.0682, 0.7268], ["O", 0.7982, 0.395, 0.8635], ["O", 0.4932, 0.0347, 0.4862], ["Zr", 0.0092, 0.3816, 0.6309], ["O", 0.4208, 0.7187, 0.7316], ["O", 0.5637, 0.3804, 0.6434], ["O", 0.2209, 0.7038, 0.4749], ["O", 0.7074, 0.5924, 0.5541], ["Ta", 0.4132, 0.892, 0.9176], ["O", 0.1788, 0.4636, 0.5335], ["Zr", 0.116, 0.6313, 0.5178], ["O", 0.8665, 0.371, 0.4472], ["Ta", 0.6781, 0.4822, 0.5984], ["O", 0.0218, 0.9391, 0.7996], ["O", 0.0037, 0.2581, 0.8552], ["O", 0.7567, 0.9629, 0.9501], ["Ta", 0.4713, 0.8882, 0.7273], ["O", 0.1337, 0.6225, 0.9858], ["O", 0.507, 0.2948, 0.9525], ["Ta", 0.6814, 0.3535, 0.9043], ["Zr", 0.8995, 0.1816, 0.7257], ["O", 0.1034, 0.016, 0.8958], ["O", 0.0145, 0.292, 0.7653], ["O", 0.3641, 0.3489, 0.5875], ["Ta", 0.0153, 0.9514, 0.6635], ["O", 0.5806, 0.8395, 0.6833], ["O", 0.0106, 0.298, 0.687], ["O", 0.5055, 0.5654, 0.4798], ["O", 0.7267, 0.6653, 0.4619], ["Ta", 0.1775, 0.5831, 0.8388], ["Zr", 0.5635, 0.254, 0.6962], ["Zr", 0.5239, 0.226, 0.5935], ["O", 0.8597, 0.9044, 0.8698], ["Ta", 0.7316, 0.7652, 0.6669], ["O", 0.85, 0.0364, 0.5472], ["Zr", 0.7691, 0.0437, 0.6094], ["Zr", 0.1578, 0.182, 0.8768], ["O", 0.2256, 0.2579, 0.9289], ["O", 0.6717, 0.8629, 0.5047], ["O", 0.3281, 0.9091, 0.7734], ["O", 0.6348, 0.1301, 0.9933], ["O", 0.4664, 0.7684, 0.9558], ["O", 0.7492, 0.4332, 0.9546], ["O", 0.2557, 0.5084, 0.882]]}, "definitions": "The barrier for holes is the channel's valence edge less the insulator's, and that for electrons is the insulator's conduction edge less the channel's. By our own rule, the glass's valence edge passes over one filled level for every 20 anions, which in oxides usually puts it 0.2 to 0.7 eV under the highest, and with nitrogen can put it further. Its conduction edge passes over up to as many empty levels that are spread over fewer than ten atoms.", "run_times": ["r²SCAN and HSE06 on the channel's crystal in our DFT code (8 atoms): 26 s on 16 vCPUs (Intel Xeon).", "melt, quench and vibrations of the glass with PET-MAD, 6 runs (96 atoms): 2,016 to 2,925 s each on 4 vCPUs (AMD EPYC).", "r²SCAN relaxation of the glass in our DFT code, 6 runs (96 atoms): 234 to 653 s each on 16 vCPUs (AMD EPYC, Intel Xeon).", "levels of the glass in our DFT code, once with HSE06 and twice with dielectric-dependent PBE0, 6 runs (96 atoms): 194 to 673 s each on 16 vCPUs (AMD EPYC, Intel Xeon).", "melt and quench of the insulator on the channel with PET-MAD, 10 runs (216 atoms): 495 to 1,370 s each on 16 vCPUs (AMD EPYC, Intel Xeon).", "r²SCAN relaxation of the stack in our DFT code, 10 runs (216 atoms): 96 to 228 s each on 16 vCPUs (AMD EPYC, Intel Xeon)."]}